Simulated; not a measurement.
{"formula": "CuAlGeS4", "space_group": "I-4", "property": "lattice thermal conductivity", "of": {"temperature_K": 300}, "method": {"name": "the phonons' Boltzmann equation with three-phonon, four-phonon and isotope scattering, and wave-like tunnelling between branches, on forces from r²SCAN", "program": "The DFT code, phono3py 4.13 and FourPhonon 1.3, with our own scripts for the force constants", "known_error": "In our test of r²SCAN near 300 K on 44 crystals that are bonded in three dimensions, it lay typically 13% above single crystals' measured values and 50% above polycrystals', and one in ten was off by a factor of 2."}, "notes": ["The crystal is taken as perfectly ordered, and any mixing of its elements on one kind of site, as in a solid solution, would usually lower the conductivity, and greatly if their masses differ widely.", "The conductivity is a mean over directions, for the perfect lattice as it is at 0 K, whether or not that survives to this temperature.", "The force constants were fitted to the forces in 206 randomly displaced supercells, with Born charges found by perturbation theory with r²SCAN.", "The strongest bonds set the cubic forces' share, which says little of a loosely held atom.", "The carriers' medians are weighted by the heat that each mode carries, and that of the free path needn't be the product of the other two. These medians follow whichever modes still carry the heat, so more scattering can raise them.", "Branches are counted from the lowest at each wavevector.", "The phonons' mesh has 1,694 wavevectors, and a listed mode's share of the heat is that of all its equivalent wavevectors together. The modes nearest Γ also stand for the longer waves that the mesh misses, so their shares, and those of the lowest frequencies, depend on the mesh.", "Tunnelling between branches is in the conductivity, and is left out of the shares of the heat and of the medians.", "The grains' walls are taken to scatter every phonon. The values by axis within one grain include tunnelling.", "Wavevectors q are in the reciprocal axes of the conventional cell.", "The remaining notes are on the crystal's structure and ground state.", "r²SCAN puts Cu's and Ag's filled d levels too high, so such a compound's gap is typically 0.6 to 1.1 eV too narrow, and can close."], "structure": {"cell": {"a": 5.338, "c": 10.031}, "sites": [["Cu", "2a", 0, 0, 0], ["Al", "2b", 0, 0, 0.5], ["Ge", "2c", 0, 0.5, 0.25], ["S", "8g", 0.2452, 0.2498, 0.3719]], "relaxed_in": "r²SCAN", "starting_structure": "a calculated one, made by putting other elements into a structure from the Materials Project or the Crystallography Open Database and relaxing it with the learned potential PET-OMat"}, "values": {"conductivity_W_per_m_K": 9.3, "conductivity_by_axis_W_per_m_K": {"a": 8.4, "b": 8.4, "c": 11}, "isotopically_pure_conductivity_W_per_m_K": 9.5, "conductivity_in_100_nm_grains_W_per_m_K": 3.7, "conductivity_by_axis_within_one_100_nm_grain_W_per_m_K": {"a": 3.2, "b": 3.2, "c": 4.5}, "frequency_below_which_heat_is_carried_in_100_nm_grains_cm-1": {"50%": 57, "90%": 88}, "percent_of_heat_by_the_lowest_three_branches_in_100_nm_grains": 91, "lattice_thermal_diffusivity_mm2_per_s": 5.3, "isochoric_heat_capacity_MJ_per_m3_K": 1.77, "heat_carriers": {"median_free_path_nm": 140, "median_speed_km_per_s": 2.9, "median_lifetime_ps": 47, "percent_of_heat_capacity_that_carries_half_the_heat": 0.46}, "frequency_below_which_heat_is_carried_cm-1": {"50%": 40, "90%": 70}, "percent_of_heat_by_frequency_cm-1": {"0 to 20": 15, "20 to 30": 21, "30 to 40": 12, "40 to 50": 14, "50 to 60": 19, "60 to 70": 9, "70 to 80": 5, "80 to 90": 1, "over 90": 4}, "percent_of_heat_by_branch": {"1": 43, "2": 29, "3": 24, "4": 0, "5": 0, "6": 1, "7 to 21": 2}, "modes_that_carry_the_most_heat": [{"branch": 3, "at": "q = (1/11, 0, 0)", "equivalent_wavevectors": 4, "frequency_cm-1": 26, "speed_km_per_s": 4.5, "lifetime_ps": 170, "percent_of_heat": 5.0}, {"branch": 1, "at": "q = (1/11, 0, 1/7)", "equivalent_wavevectors": 8, "frequency_cm-1": 17, "speed_km_per_s": 2.3, "lifetime_ps": 380, "percent_of_heat": 4.7}, {"branch": 1, "at": "q = (1/11, 0, 0)", "equivalent_wavevectors": 4, "frequency_cm-1": 18, "speed_km_per_s": 3.0, "lifetime_ps": 280, "percent_of_heat": 3.8}, {"branch": 3, "at": "q = (0, 0, 1/7)", "equivalent_wavevectors": 2, "frequency_cm-1": 24, "speed_km_per_s": 5.0, "lifetime_ps": 270, "percent_of_heat": 3.8}, {"branch": 3, "at": "q = (1/11, 0, 1/7)", "equivalent_wavevectors": 8, "frequency_cm-1": 40, "speed_km_per_s": 5.2, "lifetime_ps": 52, "percent_of_heat": 3.3}, {"branch": 2, "at": "q = (1/11, 0, 0)", "equivalent_wavevectors": 4, "frequency_cm-1": 20, "speed_km_per_s": 3.5, "lifetime_ps": 160, "percent_of_heat": 2.9}, {"branch": 2, "at": "q = (1/11, 0, 1/7)", "equivalent_wavevectors": 8, "frequency_cm-1": 26, "speed_km_per_s": 3.4, "lifetime_ps": 100, "percent_of_heat": 2.8}, {"branch": 1, "at": "q = (1/11, 1/11, 1/7)", "equivalent_wavevectors": 8, "frequency_cm-1": 25, "speed_km_per_s": 2.9, "lifetime_ps": 140, "percent_of_heat": 2.5}], "heat_capacity_weighted_anharmonic_linewidth_percent_of_frequency": 1.6, "cubic_forces_at_classical_thermal_displacements_percent_of_harmonic": 18, "four_phonon_percent_of_heat_carrying_phonons_scattering": 11, "tunnelling_percent_of_conductivity": 1}, "ground_state": {"method": "r²SCAN", "program": "dft", "energy_above_hull_meV_per_atom": 0, "magnetic_order": "none"}, "notes_on_the_results": {"notes": ["The conductivity would be 13% higher without four-phonon scattering, and 1% lower in the relaxation-time approximation.", "Our own correction for the longest sound waves, which phono3py's mesh samples poorly, gives 15% of the conductivity.", "By the fitted force constants, the lowest optical mode at Γ is 98 cm⁻¹, moving the atoms mostly perpendicular to c, with 55% of its kinetic energy on Cu, 31% on S and 14% on Ge; and the lowest mode of the waves that double the cell, at q = (1/2, 0, 1/2), is 64 cm⁻¹, with 34% of its kinetic energy on S, 33% on Cu and 27% on Ge. A mode can be low because its atoms are heavy, so these shares needn't show which atom is held most loosely.", "A separate calculation of its harmonic spectrum, by frozen waves, found no imaginary mode at its own wavevectors."]}, "run_times": {"this_property": ["Drawing of randomly displaced supercells: 2 s on 4 vCPUs (AMD EPYC).", "r²SCAN single point, 52 runs: from 7 s (28 atoms, 18 k-points) to 14 s (35 atoms, 24 k-points) on 16 vCPUs (AMD EPYC), summing to 8.0 min.", "r²SCAN single point, 158 runs: from 9 s (21 atoms, 12 k-points) to 24 s (35 atoms, 9 k-points) on 4 vCPUs (AMD EPYC), summing to 43 min.", "r²SCAN DFPT permittivity and Born charges with their ground state (7 atoms, 5×5×5 k-mesh, further k-points of its own for the field's response): 15 s on 16 vCPUs (AMD EPYC).", "phono3py and FourPhonon, phonon Boltzmann transport with three-phonon scattering and randomly sampled four-phonon processes, after a fit of force constants to given forces (7 atoms, 1,694 three-phonon q-points): 6.6 min on 16 vCPUs (AMD EPYC).", "Together these used 6.9 vCPU-hours."]}}